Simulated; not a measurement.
{"film": "amorphous InGaZnO₄ (cooled at 3 K/ps)", "defect": "an oxygen vacancy", "series": "Oxygen vacancies in amorphous InGaZnO₄ (cooled at 3 K/ps), from site to site", "method": "Plane-wave PAW DFT in our DFT code, at the one k-point (¼, ¼, ¼) and at the film's own fixed lattice. r²SCAN found the structures, with the middle of a smooth cutoff at 330 eV in the searches and then at 540 eV. HSE06, DD-PBE0 and HISS are single points at those structures, at 510 eV. DD-PBE0 has 1/ε∞ = 0.275 of exact exchange, by the film's calculated ε∞, and HISS is a double range-separated hybrid. An even number of electrons was relaxed without spin, and then tested for a lower magnetic state in r²SCAN, but in the hybrids only at saddles with a narrow gap. \"HSE06, relaxed\" is no single point, but has each structure converged again in HSE06. At each charge DFT relaxed starting structures about the site, and for a full shell that stayed there a learned potential proposed more. The lowest form at the site was taken, which needn't be the lowest in the cell. Where hops were searched, it then settled, step by step, into any lower minimum that it reaches with its electrons kept, either over less than 0.2 eV or, if that minimum is no hop away, by a way no higher than its lowest hop. Values are for the settled form unless they say otherwise. A vacancy lies at that O site of the perfect film which is left over when all O are matched to those by the least movement, so it can move while trapped electrons stay on some of the same metals. An ionised one often settles at another site, and its main level then includes that move. Annealing, which wasn't done, would let an ionised one find lower sites and the glass close up further about it, and so raise its levels. A formation energy has the Fermi level at the conduction edge, counts O from ½O₂ and H from ½H₂ at rest, and has Kumagai and Oba's correction for a charge's images. A level (q/q′) is the Fermi level at which those charges tie. Levels are counted from the same method's conduction edge in the perfect cell, with its atoms at rest, so a negative one is in the gap and a positive one in the band. That edge is at Γ, from a 2×2×2 mesh. Electrons that spread over more than a quarter of the atoms are the band's, and give no value. Atoms' shares and charges, lengths and harmonic wavenumbers are r²SCAN's. A free energy adds the ideal gas and three modes for each atom that comes or goes, and no other change in the film's vibrations or edges. To see whether the glass itself had relaxed, each full shell's form was undone, with any missing O put back in the best of up to 25 holes. A form one hop away wasn't, and may include such a gain. It's the end of one of the lowest few hops, and others may end lower. In, Ga and Zn count as bonded to O within 2.65, 2.35 and 2.5 Å, and to H within 2.45, 2.2 and 2.25. A bond to O is broken or made if it passes that by 0.15 Å on both sides. Coordinates are in Å from the O, the vacant site, the H or the middle of two H.", "film's_making": "The film is modelled by 8 cubic, periodic and stoichiometric cells of 168 atoms, with no surface and no hydrogen of their own. A learned potential cooled each from a melt, at 3 K/ps from 1,900 to 700 K, at no pressure. r²SCAN relaxed the cells to zero pressure, though a cube keeps a shear stress of about 1 GPa, and aged them: it put a vacancy (neutral, and +2) or a proton at each O, or a hydride beside each metal atom, relaxed, undid that and relaxed again, and kept any form that was over 0.04 eV lower with no O–O or metal–metal bond. A wider search can still find lower ones. A sputtered or ALD film isn't made so, and its structure may differ.", "known_errors": "At 34 sites r²SCAN's search was repeated with twice the effort and another seed. Of their 60 forms, 49 kept their energy within 0.05 eV. Seven came out lower, by up to 0.4 eV (about 30% of r²SCAN's gap), and four higher, by up to 0.75. Forms in five compositions were relaxed again in cells eight times as large, in r²SCAN at the lower cutoff and with no new search. Some bare vacancies then gave their electrons to the band, and fell by 0.4 to 1.5 eV (30% of r²SCAN's gap or more), so the small cell can hold forms that a film wouldn't. They were all three neutral ones whose filled level lay within 0.3 eV of the conduction edge, three of 13 from there to 0.7, and seven of nine at +1 within 0.6, but none of 13 deeper forms. With electrons kept at the defect, 39 levels moved by 0.05 eV (root mean square; 4% of that gap), and 81 formation energies by 0.06, but 20 others, in which more than five atoms move over 0.5 Å, by 0.18 (15%). At the same structures, 16 r²SCAN levels differed in VASP by 0.04 eV, and 40 formation energies by 0.07 (root mean squares; 3 and 5% of the gap). From each method's conduction edge, 29 levels lay on average 0.57 eV higher in r²SCAN than in the RPA with G₀W₀'s edge, and 0.40 higher in HSE06 (19 and 14% of G₀W₀'s gap). DD-PBE0's and HISS's differed from the RPA's by 2 and 5% of it (root mean squares), though their gaps are 17% wider. Where the ionised vacancy barely stays at its site, how far it settles depends on the search. ", "lab_check": "We found no measured thermodynamic level or formation energy of this defect in an amorphous film, so those and their trends with composition are unchecked. In crystalline ZnO, each method makes the vacancy deep, with no stable +1 charge, as is observed. Its filled level's depth there was 32% (1.0 eV) less than its absorption peak's energy in HSE06, which misses our bar of 0.8 eV, and 9 to 11% less in DD-PBE0 and HISS. With no bar set, 53 neutral vacancies' filled levels in amorphous InGaZnO₄ were compared with the mean optical depths of states in two sorts of transistor, which were put down to vacancies only by comparison with DFT. On average HSE06's were 17 and 31% too shallow, DD-PBE0's 36 and 13% too deep, and HISS's within 15%. HSE06's gap of amorphous InGaZnO₄ is 21% under measured ones, and DD-PBE0's and HISS's are 8 to 9% over.", "cell": {"atoms": "In24 Ga24 Zn24 O96", "side_Å": 12.86, "film's_density_g/cm³": 5.88}, "site": "cell 1, site 120 (InGaZn2), an O that was chosen at random, apart from its cell's others", "that_O_in_the_perfect_film": {"its_metals_(and_how_many_O_each_has)": "Ga at 1.85 Å (4 O), Zn at 1.97 Å (4 O), Zn at 2.14 Å (5 O), In at 2.21 Å (5 O)", "Bader_charge_e": -1.3, "electron's_potential_energy_over_the_mean_at_O_eV": -0.38, "atoms_within_3.5_Å_xyz": "O 0.00 0.00 0.00; Ga -0.41 -1.62 -0.80; Zn -1.28 0.04 1.49; Zn 0.29 1.42 -1.58; In 1.91 0.57 0.94; O 1.66 2.30 -0.36; O -2.10 -1.32 -1.45; O 1.24 0.01 -2.62; O 0.07 -2.84 0.54; O 1.67 -0.99 2.23; O -1.58 2.07 -1.45; Zn -2.77 0.52 -1.09; O -0.56 2.63 1.53; O -2.83 1.17 0.78; O 0.53 -2.69 -1.97; O -2.01 -1.57 2.38; O -0.64 0.57 3.39"}, "cell's_gap_eV": {"r²SCAN": 1.43, "HSE06": 2.54, "DD-PBE0": 3.48, "HISS": 3.46, "HSE06, relaxed": 2.58}, "calculated_static_permittivity_in_the_correction": 12.8, "charges": [{"charge": "+2", "starting_structures": "29, of which 4 went to another place or bonding", "film's_change": {"furthest_move": "Ga by 1.27 Å", "move_over_0.5_Å": "1 Ga and 3 O", "bonds_made": "1 Ga–O and 1 Zn–O"}, "atoms_within_3.5_Å_xyz": "Zn -1.17 0.11 1.71; Zn 0.34 1.50 -1.74; O 1.17 -0.88 1.94; In 2.14 0.66 1.04; O -0.55 2.13 1.56; O 1.63 2.20 -0.35; O 1.33 0.03 -2.55; O -1.50 2.01 -1.42; O -2.00 -1.17 -1.76; O -0.17 -2.92 0.29; Zn -2.75 0.48 -1.07; O -2.79 1.01 0.77; Ga -1.01 -2.60 -1.36; Ga -1.83 2.80 0.27; O -1.90 -1.50 2.45", "formation_energy_eV": {"r²SCAN": 3.96, "HSE06": 4.01, "DD-PBE0": 4.83, "HISS": 4.91, "HSE06, relaxed": 4.09}, "of_which_the_images'_correction_in_r²SCAN_eV": 0.39, "a_lower_form_one_hop_away": {"hop": "the vacancy moves", "barrier_in_r²SCAN_eV": 0.44, "formation_energy_eV": {"r²SCAN": 3.3, "HSE06": 3.37, "DD-PBE0": 4.19, "HISS": 4.29, "HSE06, relaxed": 3.45}}}, {"charge": "+1", "starting_structures": "5, of which 2 gave electrons to the conduction band", "trapped_electrons": {"of_the_highest_filled_level": "Ga with 3 O has 24% (and gains 0.46 e), Zn with 3 O has 14% (and gains 0.17 e)", "closest_of_those_metals": "Ga–Zn at 2.88 Å, against 2.96 in the perfect film"}, "film's_change": {"furthest_move": "O by 0.42 Å"}, "trapped_electrons'_Kohn–Sham_level_eV": {"r²SCAN": -1.04, "HSE06": -1.67, "DD-PBE0": -2.54, "HISS": -2.3, "HSE06, relaxed": -1.59}, "formation_energy_eV": {"r²SCAN": 4.74, "HSE06": 4.81, "DD-PBE0": 5.27, "HISS": 5.62, "HSE06, relaxed": 4.84}, "of_which_the_images'_correction_in_r²SCAN_eV": 0.12}, {"charge": "0", "starting_structures": "39, of which 4 gave electrons to the conduction band", "trapped_electrons": {"of_the_highest_filled_level": "Ga with 3 O has 22% (and gains 0.75 e), Zn with 3 O has 16% (and gains 0.37 e)", "closest_of_those_metals": "Ga–Zn at 2.44 Å, against 2.96 in the perfect film"}, "film's_change": {"furthest_move": "Zn by 0.84 Å", "move_over_0.5_Å": "1 Zn, 1 In and 3 O", "bonds_broken": "1 In–O, 1 Ga–O and 1 Zn–O", "bonds_made": "3 In–O and 1 Zn–O"}, "atoms_within_3.5_Å_xyz": "Zn -0.67 -0.54 1.51; Ga -0.51 -1.53 -0.71; Zn 0.38 1.54 -1.69; In 2.14 0.58 0.97; O 1.37 -1.00 2.00; O 1.72 2.18 -0.35; O -1.50 1.94 -1.46; O 1.32 0.07 -2.56; Zn -2.73 0.42 -0.94; O -0.42 2.62 1.46; O -0.04 -3.01 0.50; O -2.26 -1.46 -1.54; O 0.43 -2.58 -1.96; O -0.57 0.50 3.29; O -3.00 1.42 0.69; Ga -1.81 2.90 0.18", "trapped_electrons'_Kohn–Sham_level_eV": {"r²SCAN": -0.99, "HSE06": -1.64, "DD-PBE0": -2.49, "HISS": -2.21, "HSE06, relaxed": -1.66}, "formation_energy_eV": {"r²SCAN": 4.03, "HSE06": 3.86, "DD-PBE0": 3.92, "HISS": 4.3, "HSE06, relaxed": 3.86}, "a_lower_form_one_hop_away": {"hop": "the vacancy moves", "barrier_in_r²SCAN_eV": 1.42, "formation_energy_eV": {"r²SCAN": 3.31, "HSE06": 3.13, "DD-PBE0": 3.2, "HISS": 3.63, "HSE06, relaxed": 3.12}}}], "level_(+2/0)_from_the_conduction_edge_eV": {"r²SCAN": 0.03, "HSE06": -0.08, "DD-PBE0": -0.45, "HISS": -0.31, "HSE06, relaxed": -0.11}, "that_level_with_the_lower_forms_one_hop_away_eV": {"r²SCAN": 0.0, "HSE06": -0.12, "DD-PBE0": -0.5, "HISS": -0.33, "HSE06, relaxed": -0.16}, "stable_charge_at_the_conduction_edge,_before_any_hop": {"r²SCAN": "+2", "HSE06": "0", "DD-PBE0": "0", "HISS": "0", "HSE06, relaxed": "0"}, "those_methods_agree_on_it": false, "levels_with_every_charge_at_the_chosen_site_eV": {"(+2/+1)": {"r²SCAN": 0.78, "HSE06": 0.8, "DD-PBE0": 0.45, "HISS": 0.71, "HSE06, relaxed": 0.75}, "(+1/0)": {"r²SCAN": -0.72, "HSE06": -0.95, "DD-PBE0": -1.35, "HISS": -1.32, "HSE06, relaxed": -0.98}}, "correlation_energy_U_there,_the_second_electron's_level_less_the_first's_eV": {"r²SCAN": -1.5, "HSE06": -1.75, "DD-PBE0": -1.8, "HISS": -2.03, "HSE06, relaxed": -1.73}, "repeats": [{"method": "Exact exchange with RPA correlation in our DFT code, on r²SCAN's orbitals, with a screening cutoff of 200 eV and at the same k-point and structures. The program warns of so coarse a mesh, but in one InGaZnO₄ cell a 2×2×2 one moved a level and two barriers by under 0.01 eV (about 1% of a barrier). The gap and the edge are G₀W₀'s, on r²SCAN, with a 2×2×2 mesh and a screening cutoff of 100 eV, and the images' correction is r²SCAN's.", "cell's_gap_eV": 2.98, "level_(+2/0)_from_the_conduction_edge_eV": -0.42}], "notes": ["At charge +2, the film doesn't go back once the defect is undone, but in r²SCAN stays 0.20 eV over where it began."], "note_on_the_runs": "A run of rough relaxations has up to four, with the time of all and the steps of the longest.", "run_times": ["rough r²SCAN relaxations of a search, in our DFT code, 36 runs (167 to 168 atoms): 59 to 733 s each on 8 vCPUs (AMD EPYC, Intel Xeon).", "relaxations with a learned potential, and not DFT, 2 runs (167 atoms): 3 s each on one shared H100.", "r²SCAN relaxation and single point, in our DFT code, 5 runs (167 to 168 atoms): 203 to 503 s each on 8 vCPUs (AMD EPYC).", "single points in HSE06, DD-PBE0, HISS, with the search for lower states, in our DFT code, 4 runs (167 to 168 atoms): 40 to 133 s each on one H200.", "HSE06 relaxation and single point, in our DFT code, 4 runs (167 to 168 atoms): 20 to 49 s each on one H200.", "rough r²SCAN relaxations of a search, in our DFT code, 2 runs (167 atoms): 175 to 368 s each on 4 vCPUs (AMD EPYC).", "the molecule O₂ in each method, in our DFT code (2 atoms): 256 s on 8 vCPUs (AMD EPYC).", "r²SCAN force constants by finite differences, in our DFT code (168 atoms): 227 s on 8 vCPUs (AMD EPYC).", "single point with r²SCAN, then GW, in our DFT code (168 atoms): 41 s on one H200.", "single point with r²SCAN, then the RPA, in our DFT code, 2 runs (167 atoms): 86 to 309 s each on one H200.", "single points in r²SCAN, HSE06, DD-PBE0, HISS, with the search for lower states, in our DFT code (168 atoms): 127 s on one H200.", "single points in HSE06, with the search for lower states, in our DFT code (168 atoms): 34 s on one H200."]}